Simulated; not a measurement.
{"formula": "La3Bi", "space_group": "Pm-3m", "property": "Bader charges", "method": {"name": "r²SCAN+rVV10, with Bader's analysis of the density", "program": "our DFT code", "known_error": "In our tests on over 100 crystals, our DFT code's and VASP's mean charges of an element differed by 0.01 e in the median, and by about 0.3 e at most, in perchlorates, where our DFT code's match a calculation with all the electrons."}, "notes": ["A Bader charge is not an oxidation state: in a salt it's usually smaller, and in an alloy it also counts how the atoms share the space.", "Our own script averages the atoms' charges, and gives any maximum of the density on a bond between two like atoms of a non-metal or metalloid to those atoms.", "Electrons between the atoms, as in an electride, count as an atom's unless the density has a maximum there.", "The values leave out spin–orbit coupling."], "structure": {"cell": {"a": 5.032}, "sites": [["La", "3c", 0, 0.5, 0.5], ["Bi", "1a", 0, 0, 0]], "relaxed_in": "r²SCAN+rVV10", "starting_structure": "a calculated one from the Alexandria database"}, "values": {"mean_charges_e": {"La": 0.56, "Bi": -1.68}, "mean_basin_volumes_Å3": {"La": 28.7, "Bi": 41.2}}, "ground_state": {"method": "r²SCAN+rVV10", "program": "our DFT code", "energy_above_hull_meV_per_atom": 66, "magnetic_order": "none"}, "run_times": {"this_property": ["Our DFT code, r²SCAN+rVV10 single point with Bader charges (4 atoms, 13×13×13 k-mesh): 16 s on 4 vCPUs (AMD EPYC)."]}}